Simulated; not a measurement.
{"material": "amorphous SiO₂/largely crystalline HfO₂ with an oxide layer of Be", "family": "dipole layers between amorphous silica and largely crystalline hafnia", "design": {"dopant": "Be", "codopant": null, "share": 50}, "added_cations_1e14_per_cm2": {"Be": 7.26}, "method": "Learned potentials made this structure. NEP89 quenched the two films, and PET-MAD relaxed them, and then, with every mass set to 25 u, melted the middle of the stack at 5000 K, held it at 3200 K for 4.5 ps, cooled it to 1400 K in 9 ps and then to 100 K, and relaxed it. r²SCAN at 500 eV (PAW, Γ point, dipole correction) then relaxed it for up to 12 steps, towards 0.12 eV/Å. Atoms tagged 0 stayed where the potentials put them, and those tagged 2 moved as one body. The undoped stacks' and crystalline oxides' values were calculated beforehand in the DFT code, with the same PAW files. A threshold shift is the vacuum step of a blank, which is the same stack with a layer of HfO₂, less this stack's.", "check_against_measurements": "This method missed its check: for six elements, differences between mean shifts were 0.32 V off, where 0.25 was allowed and predicting no change gives 0.44. That supports a large change's direction, and not its size. The other quantities are unchecked. No measured shift was compared for Be.", "limits": "There is no silicon channel, gate metal or fixed charge, and the layer was put at the interface by hand. The potentials have no explicit long-range electrostatics. PET-MAD's energies favour large dipoles more than r²SCAN's do, so it probably exaggerates differences between layers. The slab's free faces can set its gap. The melt's height is fixed by an assumed volume for each oxide, which the added thickness mostly repeats.", "note": "This is one small glass. Its step scatters from glass to glass by 0.6 to 1.2 V, depending on the layer, so only the mean of many is a prediction. A state's shares are as the DFT code divides it among the atoms, and another division would give other shares.", "zero_of_the_shifts": "The blank only adds HfO₂ to HfO₂, which should shift nothing, yet its vacuum step lies 0.26 ± 0.05 V from that of the stack with no layer, for an unknown cause. So the zero of these shifts is unsure by about that much, and those from the blank were mostly more negative than the measured ones.", "threshold_shift_of_all_cells_V": {"mean": 0.151, "standard_error": 0.078, "cells": 127, "mean_from_the_stack_with_no_layer": 0.411}, "r2SCAN": {"vacuum_step_hafnia_less_silica_eV": -2.086, "slab_gap_eV": 3.385, "highest_filled_state_shares": {"Si": 0.0, "O": 0.89, "Hf": 0.01, "Be": 0.09}, "lowest_empty_state_shares": {"Si": 0.0, "O": 0.39, "Hf": 0.6, "Be": 0.0}, "threshold_shift_V": 0.302, "largest_force_left_eV_per_angstrom": 0.114, "dopants": {"Be": {"effective_coordination_number": 3.01, "oxygen_bond_angstrom": 1.576, "share_of_its_oxygens_on_Si": 0.52, "share_of_its_oxygens_on_Hf": 0.67}}, "Si_O_Si_bridges": 38, "oxygens_on_one_Si": 20, "O_O_bonds": 0}, "structure_from_the_learned_potentials": {"cell_angstrom": [10.5, 10.5, 28.0], "elements": "Si Si Si O O Si O Si O O O O O Si O Si O Si O O O Si O O Si O O O O O Si Si Si O Si Si O Si O O O O Si O Si O O O O O Si Si O O O Si Si O O O Si O O Si O O O O O O O O O O Hf O Hf Hf Hf O O Hf O O O O O O Hf Hf O Hf Hf O O Hf Hf O O Hf Hf Hf O O O Hf O Hf O Hf Hf O O O O O Hf O O Hf O O O O O O O O O O Hf O O O O O Hf O O Hf O O O Hf O Be Be Be Be O Be Be O O Be O O O O Be", "tags": "0111111110000101010111011111001000110011111001111100000000010000100101112111222211211221122121221212212121112212111211221111212112112221212222211111111111111111", "positions_angstrom": [[6.223, 4.49, 6.717], [6.33, 4.442, 9.791], [8.385, 2.505, 10.664], [1.935, 2.049, 10.685], [8.343, 7.761, 10.856], [2.736, 0.941, 14.481], [1.172, 4.65, 9.63], [9.217, 8.389, 12.07], [4.309, 6.124, 12.684], [4.187, 0.811, 6.066], [7.568, 8.087, 6.168], [6.368, 3.982, 8.245], [7.666, 4.291, 5.969], [5.626, 7.089, 12.798], [9.73, 7.758, 7.649], [2.823, 0.86, 11.276], [4.166, 2.169, 8.261], [8.174, 4.368, 18.052], [9.373, 4.705, 7.904], [1.803, 7.206, 10.728], [2.429, 9.819, 11.016], [1.706, 6.154, 15.866], [4.89, 8.663, 6.522], [3.1, 2.43, 14.995], [7.524, 0.333, 12.372], [7.226, 5.766, 9.867], [6.936, 10.372, 10.923], [8.444, 1.653, 12.054], [3.679, 10.112, 8.36], [10.27, 10.38, 7.377], [7.479, 0.149, 9.417], [9.988, 9.17, 8.391], [6.169, 7.696, 6.977], [6.127, 0.39, 8.542], [6.963, 7.332, 10.101], [4.157, 4.699, 11.898], [9.416, 6.224, 5.62], [9.2, 7.764, 6.115], [9.615, 3.471, 10.279], [5.854, 7.605, 11.264], [1.463, 7.645, 15.236], [8.417, 9.578, 12.886], [1.355, 8.719, 10.562], [8.571, 9.499, 9.068], [10.389, 3.931, 8.916], [2.877, 0.969, 12.888], [8.34, 1.507, 9.39], [6.996, 3.315, 10.726], [4.196, 0.189, 14.898], [7.002, 3.176, 14.499], [9.216, 4.729, 6.273], [3.746, 9.859, 6.74], [6.428, 7.874, 8.601], [5.076, 3.48, 6.112], [2.205, 9.547, 6.199], [0.645, 10.102, 6.044], [0.906, 2.618, 6.374], [0.977, 9.071, 9.011], [0.717, 1.18, 5.572], [4.874, 4.745, 10.421], [3.995, 2.358, 6.64], [5.842, 6.102, 6.679], [2.51, 2.918, 6.248], [4.596, 0.791, 9.023], [4.324, 0.966, 10.595], [0.59, 2.769, 7.994], [10.373, 3.712, 5.698], [0.016, 9.071, 11.42], [10.183, 8.895, 5.349], [5.586, 8.385, 13.84], [4.642, 3.392, 12.707], [2.569, 4.634, 11.5], [9.801, 4.671, 20.829], [5.687, 1.634, 16.731], [10.138, 7.246, 18.459], [0.258, 6.073, 16.671], [1.052, 0.536, 21.122], [6.301, 8.445, 22.219], [2.797, 3.198, 22.221], [6.301, 9.918, 20.83], [2.027, 4.97, 14.878], [9.608, 1.83, 18.427], [6.3, 1.946, 20.637], [8.185, 8.39, 18.601], [9.986, 8.542, 16.656], [4.549, 1.901, 22.594], [1.051, 1.906, 22.594], [3.561, 8.602, 16.684], [5.975, 2.517, 18.481], [9.8, 3.2, 22.222], [2.802, 9.921, 20.836], [8.262, 9.611, 16.977], [6.298, 3.197, 22.221], [8.759, 5.187, 15.295], [1.051, 7.154, 22.595], [9.804, 8.449, 22.223], [4.771, 10.298, 17.104], [2.801, 1.949, 20.636], [4.485, 5.858, 19.018], [4.55, 0.534, 21.121], [4.548, 5.783, 21.115], [5.27, 2.398, 14.333], [6.304, 7.195, 20.632], [7.938, 3.142, 19.112], [8.046, 1.902, 22.593], [1.577, 9.219, 16.655], [9.375, 3.59, 17.244], [2.679, 1.742, 18.562], [8.052, 7.152, 22.588], [1.05, 5.788, 21.119], [9.596, 7.023, 15.086], [1.047, 4.348, 22.648], [8.052, 0.584, 18.712], [6.737, 4.29, 17.285], [4.152, 3.307, 18.628], [4.549, 4.343, 22.643], [6.654, 4.996, 15.147], [1.639, 3.287, 17.962], [9.807, 1.951, 20.638], [2.801, 8.447, 22.221], [4.654, 0.79, 18.961], [6.306, 0.59, 13.445], [10.289, 2.664, 14.999], [9.66, 0.657, 16.677], [8.049, 4.344, 22.644], [8.484, 5.768, 18.773], [9.803, 9.921, 20.835], [5.584, 8.699, 18.364], [0.875, 0.904, 19.017], [6.3, 4.668, 20.829], [2.691, 4.836, 18.601], [7.993, 8.057, 15.466], [4.552, 7.15, 22.588], [2.799, 7.198, 20.635], [9.811, 7.2, 20.636], [4.725, 4.233, 15.237], [8.049, 5.783, 21.117], [0.997, 5.794, 19.097], [2.798, 4.671, 20.833], [8.05, 0.533, 21.122], [4.553, 9.591, 22.646], [8.049, 9.593, 22.647], [1.053, 9.597, 22.651], [4.644, 7.135, 17.493], [6.736, 6.13, 13.48], [6.444, 8.087, 15.246], [9.572, 3.779, 15.641], [1.797, 5.746, 10.623], [0.043, 1.305, 15.441], [2.782, 0.378, 17.151], [1.917, 3.527, 10.6], [6.747, 8.274, 19.309], [9.684, 7.297, 13.157], [1.329, 0.311, 15.056], [3.181, 3.992, 15.023], [6.336, 9.65, 15.913], [2.89, 6.07, 17.007], [5.876, 6.797, 16.053], [1.198, 8.476, 18.422], [5.528, 9.936, 14.27]]}, "structure_after_r2SCAN": {"cell_angstrom": [10.5, 10.5, 28.0], "elements": "Si Si Si O O Si O Si O O O O O Si O Si O Si O O O Si O O Si O O O O O Si Si Si O Si Si O Si O O O O Si O Si O O O O O Si Si O O O Si Si O O O Si O O Si O O O O O O O O O O Hf O Hf Hf Hf O O Hf O O O O O O Hf Hf O Hf Hf O O Hf Hf O O Hf Hf Hf O O O Hf O Hf O Hf Hf O O O O O Hf O O Hf O O O O O O O O O O Hf O O O O O Hf O O Hf O O O Hf O Be Be Be Be O Be Be O O Be O O O O Be", "tags": "0111111110000101010111011111001000110011111001111100000000010000100101112111222211211221122121221212212121112212111211221111212112112221212222211111111111111111", "positions_angstrom": [[6.223, 4.49, 6.717], [6.347, 4.443, 9.784], [8.399, 2.505, 10.644], [1.937, 2.062, 10.636], [8.347, 7.76, 10.834], [2.8, 0.996, 14.425], [1.168, 4.667, 9.622], [9.234, 8.398, 12.019], [4.332, 6.135, 12.672], [4.187, 0.811, 6.066], [7.568, 8.087, 6.168], [6.368, 3.982, 8.245], [7.666, 4.291, 5.969], [5.645, 7.108, 12.738], [9.73, 7.758, 7.649], [2.827, 0.883, 11.238], [4.166, 2.169, 8.261], [8.316, 4.432, 17.937], [9.373, 4.705, 7.904], [1.802, 7.216, 10.729], [2.434, 9.836, 11.019], [1.83, 6.196, 15.731], [4.89, 8.663, 6.522], [3.177, 2.464, 14.981], [7.554, 0.329, 12.326], [7.244, 5.764, 9.863], [6.946, 10.374, 10.897], [8.482, 1.637, 12.02], [3.679, 10.112, 8.36], [10.27, 10.38, 7.377], [7.485, 0.158, 9.392], [9.988, 9.17, 8.391], [6.169, 7.696, 6.977], [6.127, 0.39, 8.542], [6.972, 7.328, 10.073], [4.168, 4.714, 11.876], [9.416, 6.224, 5.62], [9.2, 7.764, 6.115], [9.632, 3.467, 10.279], [5.842, 7.617, 11.207], [1.581, 7.69, 15.116], [8.433, 9.573, 12.854], [1.366, 8.732, 10.553], [8.571, 9.499, 9.068], [10.389, 3.931, 8.916], [2.902, 1.043, 12.843], [8.34, 1.521, 9.362], [7.012, 3.315, 10.722], [4.248, 0.212, 14.814], [7.08, 3.198, 14.392], [9.216, 4.729, 6.273], [3.746, 9.859, 6.74], [6.428, 7.874, 8.601], [5.076, 3.48, 6.112], [2.205, 9.547, 6.199], [0.645, 10.102, 6.044], [0.906, 2.618, 6.374], [0.977, 9.071, 9.011], [0.717, 1.18, 5.572], [4.894, 4.759, 10.411], [3.995, 2.358, 6.64], [5.842, 6.102, 6.679], [2.51, 2.918, 6.248], [4.596, 0.791, 9.023], [4.337, 0.971, 10.592], [0.59, 2.769, 7.994], [10.373, 3.712, 5.698], [0.019, 9.114, 11.388], [10.183, 8.895, 5.349], [5.628, 8.406, 13.772], [4.644, 3.41, 12.688], [2.584, 4.649, 11.474], [9.945, 4.779, 20.701], [5.782, 1.692, 16.601], [10.279, 7.31, 18.329], [0.389, 6.107, 16.551], [1.196, 0.644, 20.994], [6.444, 8.552, 22.091], [2.94, 3.305, 22.094], [6.444, 10.026, 20.702], [2.143, 5.005, 14.753], [9.729, 1.894, 18.301], [6.444, 2.053, 20.509], [8.289, 8.456, 18.475], [10.101, 8.581, 16.541], [4.692, 2.009, 22.466], [1.194, 2.014, 22.466], [3.668, 8.661, 16.559], [6.118, 2.587, 18.352], [9.944, 3.307, 22.094], [2.946, 10.029, 20.708], [8.374, 9.646, 16.844], [6.441, 3.304, 22.093], [8.861, 5.217, 15.192], [1.194, 7.262, 22.467], [9.947, 8.556, 22.095], [4.879, 10.354, 17.003], [2.945, 2.056, 20.508], [4.622, 5.964, 18.893], [4.694, 0.642, 20.993], [4.692, 5.89, 20.987], [5.352, 2.408, 14.291], [6.447, 7.302, 20.504], [8.083, 3.217, 19.006], [8.19, 2.009, 22.465], [1.693, 9.272, 16.529], [9.519, 3.654, 17.135], [2.817, 1.839, 18.426], [8.195, 7.259, 22.46], [1.194, 5.895, 20.991], [9.701, 7.048, 14.984], [1.19, 4.456, 22.52], [8.171, 0.666, 18.61], [6.876, 4.339, 17.176], [4.314, 3.395, 18.538], [4.693, 4.45, 22.515], [6.751, 5.023, 15.037], [1.816, 3.386, 17.796], [9.95, 2.058, 20.51], [2.945, 8.554, 22.093], [4.788, 0.871, 18.841], [6.339, 0.61, 13.387], [10.392, 2.712, 14.881], [9.744, 0.708, 16.555], [8.192, 4.451, 22.516], [8.625, 5.838, 18.646], [9.947, 10.028, 20.707], [5.687, 8.768, 18.256], [1.013, 1.018, 18.891], [6.443, 4.776, 20.701], [2.849, 4.921, 18.474], [8.109, 8.101, 15.355], [4.696, 7.257, 22.46], [2.943, 7.306, 20.507], [9.955, 7.308, 20.508], [4.83, 4.268, 15.195], [8.193, 5.891, 20.989], [1.155, 5.883, 18.97], [2.941, 4.778, 20.705], [8.194, 0.64, 20.994], [4.696, 9.699, 22.518], [8.193, 9.7, 22.519], [1.196, 9.704, 22.524], [4.759, 7.21, 17.352], [6.789, 6.158, 13.38], [6.559, 8.129, 15.138], [9.701, 3.834, 15.528], [1.802, 5.753, 10.606], [0.112, 1.351, 15.322], [2.893, 0.432, 17.06], [1.922, 3.543, 10.584], [6.862, 8.335, 19.176], [9.744, 7.296, 13.073], [1.396, 0.35, 14.988], [3.294, 4.026, 14.935], [6.429, 9.685, 15.801], [3.025, 6.125, 16.864], [6.02, 6.844, 15.957], [1.316, 8.561, 18.309], [5.565, 9.951, 14.186]]}, "run_times": ["melt and quench of 2 cells with the learned potential PET-MAD, 64 runs (160 atoms): 2,552 to 5,423 s each on 4 vCPUs (AMD EPYC, Intel Xeon).", "r²SCAN relaxation, 127 runs (160 atoms): 100 to 763 s each on 16 vCPUs (AMD EPYC, Intel Xeon).", "HSE06 single point, 4 runs (160 atoms): 381 to 795 s each on 16 vCPUs (AMD EPYC, Intel Xeon)."]}